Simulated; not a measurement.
{"formula": "Ce2MnN3", "space_group": "Immm", "property": "magnetic ground state among collinear orders", "method": {"name": "r²SCAN", "program": "dft", "known_error": "On compounds of Ce, Yb and the actinides in our tests, it told rightly whether a magnet has a net moment or is an antiferromagnet in 29 of 41, and gave moments to 30 of 43 that have no magnetic order."}, "notes": ["The moments are spins alone, and a site's is that within a sphere whose radius is about 0.4 of its atom's shortest bond.", "r²SCAN leaves the 4f electron of trivalent Ce at the Fermi level, which can make an insulator a metal. A partly filled 4f shell has several states in r²SCAN, and a calculation can end in one that is up to 0.1 eV per atom above the lowest.", "r²SCAN can give a metal moments that are too large, or that the real one lacks, and can choose the wrong order.", "The moment on Ce is the spin alone, without the orbital moment, which opposes the spin and is usually larger."], "caution": "Some of these results are doubtful; see the notes after them.", "values": {"magnetic_order": "antiferromagnetic", "kind_of_order_is_decided_in_this_method": true, "net_moment_μB_per_formula_unit": 0.0, "site_moments_μB": {"Ce": [0.4, -0.4], "Mn": [2.58, -2.58]}, "list_of_orders": [{"order": "the ground state's order (spins opposed in none of the Mn–Mn pairs at 3.47 Å, all at 3.83 Å, half at 6.73 Å, half of the Ce–Mn pairs at 3.16 Å and all at 4.39 Å)", "energy_meV_per_magnetic_atom": -110}, {"order": "spins opposed in none of the Mn–Mn pairs at 3.47 Å, all at 3.83 Å, half at 6.73 Å, half of the Ce–Mn pairs at 3.16 Å and none at 4.39 Å", "energy_meV_per_magnetic_atom": -109}, {"order": "spins opposed in all of the Mn–Mn pairs at 3.47 Å, all at 3.83 Å, half at 6.73 Å, half of the Ce–Mn pairs at 3.16 Å and none at 4.39 Å", "energy_meV_per_magnetic_atom": -7.3}, {"order": "parallel spins", "energy_meV_per_magnetic_atom": 0}]}, "structure": {"cell": {"a": 3.492, "b": 3.786, "c": 12.468}, "sites": [["Ce", "4i", 0, 0, 0.353], ["Mn", "2a", 0, 0, 0], ["N", "2d", 0.5, 0, 0.5], ["N", "4i", 0, 0, 0.1628]], "relaxed_in": "r²SCAN", "starting_structure": "a measured one from the Crystallography Open Database"}, "measured": ["Measurements find no magnetic order, from the magnetic susceptibility (a Pauli paramagnet; quoted by Niewa et al., Journal of Alloys and Compounds, 2002)."], "ground_state": {"method": "r²SCAN", "program": "dft", "energy_above_hull_meV_per_atom": 0}, "notes_on_the_results": {"notes": ["By their coarse meshes of k-points, the list's energies can be several meV off.", "Spins are parallel out to 3.49 Å, and opposed in all of the Mn–Mn pairs at 3.79 Å and in all at 5.15 Å. The spins form alternating (011) layers, 3.6 Å apart. The pairs of Mn spins that N bridges at over 140° are Mn–N–Mn at 3.79 Å (180°), all opposed.", "This is the lowest state found from 17 collinear starts. The list's distances and energies, per Mn, are from rougher runs with fewer k-points, on the structure relaxed from parallel spins. With the two compared states relaxed and with the full k-points, this state lies 124 meV per Mn below parallel spins. The list leaves out further states, from −1.7 up."]}}